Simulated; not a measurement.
{"property": "adsorption energy", "adsorbate": "SiMe4", "adsorbate_name": "tetramethylsilane", "adsorbate_formula": "C4H12Si", "surface": "bare NiSi(010), in the setting Pnma, whose b is the shortest axis", "series": ["Adsorption of trimethylsilyl compounds, Me3SiX, on bare NiSi(010), in the setting Pnma, whose b is the shortest axis, changing the group X", "Adsorption of the methylchlorosilanes on bare NiSi(010), in the setting Pnma, whose b is the shortest axis, changing the number of Cl", "Adsorption of the methylsilanes on bare NiSi(010), in the setting Pnma, whose b is the shortest axis, changing the number of methyl groups", "Adsorption of the compounds SiX4 on bare NiSi(010), in the setting Pnma, whose b is the shortest axis, changing the ligands", "Adsorption of SiMe4 on bare silicides and aluminides, changing the compound"], "definition": "The energy of the slab with one adsorbate, less those of the relaxed clean slab and the free adsorbate, so that a negative one means binding. It has no zero-point, thermal or spin–orbit term.", "method": "Plane-wave PAW DFT, with a dipole correction and Gaussian smearing of 0.2 eV, extrapolated to none. r²SCAN+rVV10 relaxed the slabs at a cutoff of 570 eV with a shifted 2×2 mesh, and their energies are single points with a shifted 3×3 mesh. rev-vdW-DF2 and vdW-DF2 each relaxed the lowest structure and its references again, with no search of its own (so a looser form may be lower in it) and with the slab scaled to its own lattice, at 510 eV (570 for vdW-DF2). The free adsorbate is in a box, at Γ with 0.01 eV of smearing, relaxed from a conformer that the learned potential OrbMol chose. The DFT code's cutoffs are the middle of a smooth edge, and its single points have its search for lower electronic states. The slab's runs have no spin.", "slab": "The slab was cut from the bulk crystal, with 5 atomic layers. The lowest 2 are held at the bulk's places. Its cell has 40 Ni and 40 Si, and one adsorbate on one side, which is 0.89 per nm².", "search": "The learned potential PET-MAD with D3 and another learned potential proposed poses from 240 starts and 48 further moves. DFT took a few steps in 10 trials, and went on to relax 4. The search was for the whole molecule, and didn't look for its reactions, whose products may lie much lower. Starts were put in contact, so a barrier may lie between the gas and a structure here.", "known_errors": "This sort of face wasn't checked against measurements. On others r²SCAN+rVV10 mostly bound small adsorbates too strongly, with mean errors of 23% for atoms, radicals and CO on bare metals, 31% for other molecules there and 41% on bare conducting compounds. Against the RPA on its own structures, on Cu, Ru, Mo and TiN, r²SCAN+rVV10 bound molecules more strongly by 0.42 eV on average (44%, in 38 cases), and atoms and radicals by 0.45 eV (12%, in 17). rev-vdW-DF2 did so by 21% and 13%. In 70 random cases, two searches that were at least as thorough as this one differed by over 0.05 eV in five (by up to 1.2 eV, or about 50%), and in a sixth only one of them found a minimum with the molecule whole. So a lower structure is missed in a few per cent or more. In 25 cases, 1.3 to 2 times the area moved the energy by 0.02 eV on average (1%), and 0.19 at most. On ten metallic faces two more held layers moved CO's and O's energies by 0.06 eV on average (2%), and by 0.13 at most.", "notes": ["This five-layer slab takes a (1×2) distortion of up to 0.5 Å, which is calculated and not a measured one, and an adsorbate can change it.", "The energies here count from a higher, metastable form."], "adsorption_energy_eV": {"r²SCAN+rVV10": -0.52, "rev-vdW-DF2": -0.36, "vdW-DF2": -0.34}, "agreement": "The 3 functionals agree on the sign. They span 0.18 eV, or 35% of r²SCAN+rVV10's value.", "log10_of_the_desorption_rate_per_s": {"about": "Only an estimate, which takes the binding energy for the barrier. Its prefactor of 1e16 per second is assumed, and could be off by two or three powers of ten. Each 0.1 eV of error in the energy is about another, and r²SCAN+rVV10 mostly binds too strongly, so the true rate is probably higher, and may lie outside the range. A reaction may come first.", "150 °C": {"r²SCAN+rVV10": 10, "range_over_the_functionals": [10, 12]}, "300 °C": {"r²SCAN+rVV10": 11, "range_over_the_functionals": [11, 13]}}, "in_r²SCAN+rVV10": {"geometry": {"about": "A bond here is a distance within 0.4 Å of the sum of two covalent radii, or 0.3 Å with H, and a partial one within about 0.7 Å.", "binding": "Its H is near enough to the surface's Ni for a long or partial bond.", "bonds_to_the_surface": {"adsorbate H (which had bonds to 1 C) to surface Ni": {"ang": [2.06], "bond_index_ICOBI": [0.03]}}, "height_of_its_lowest_C_over_the_outermost_Ni_and_Si_ang": 2.72, "its_most_changed_bonds_free_and_adsorbed_ang": {"C–H": [[1.092, 1.109], [1.092, 1.096], [1.093, 1.096], [1.092, 1.094]], "Si–C": [[1.873, 1.885], [1.872, 1.869], [1.873, 1.87], [1.873, 1.873]]}, "largest_move_in_the_slab_but_for_H_ang": {"Ni": 0.14}, "shortest_distance_to_its_periodic_images_ang": 5.74}, "parts_of_the_energy_eV": {"straining_the_slab": 0.04, "straining_the_adsorbate": 0.02, "between_its_periodic_images_without_the_slab": 0.0, "joining_the_two_in_those_shapes": -0.58}, "rVV10's_term_within_the_whole_eV": -0.36, "bader_charges_e": {"net_on_the_adsorbate's_atoms": -0.01, "at_its_closest_bonds_before_and_after": {"adsorbate H (which had bonds to 1 C)": [0.0, -0.03], "surface Ni": [-0.53, -0.39]}}, "dipole_of_the_free_adsorbate_debye": 0.0, "work_function_clean_and_covered_eV": [4.81, 4.3], "d_band_centre_of_the_clean_site_from_the_fermi_level_eV": {"Ni": -1.97}, "other_relaxed_structures": [{"binding": "Its H is near enough to the surface's Ni for a long or partial bond.", "closest_bonds": ["adsorbate H (which had bonds to 1 C) to surface Ni, 2.05 Å"], "energy_from_the_same_zero_eV": -0.49}, {"binding": "No atom of it is within bonding distance of the surface, and it has no ordinary hydrogen bond.", "energy_from_the_same_zero_eV": -0.46}], "structure": {"about": "In Å, from the slab's nearest atom, with z along the outward normal.", "cell_ang": [[10.179, 0.0, 0.0], [0.0, 11.095, 0.0], [0.0, 0.0, 28.0]], "adsorbate": ["Si 0.06 1.97 3.76", "C -1.42 3.10 3.94", "H -1.72 3.52 2.98", "H -1.20 3.94 4.61", "H -2.28 2.56 4.35", "C 1.50 2.92 3.05", "H 1.83 3.71 3.73", "H 2.36 2.27 2.86", "H 1.24 3.41 2.10", "C 0.53 1.23 5.41", "H 0.79 2.01 6.13", "H 1.40 0.57 5.31", "H -0.28 0.64 5.83", "C -0.40 0.57 2.58", "H -0.71 1.05 1.62", "H -1.25 -0.02 2.92", "H 0.45 -0.10 2.41"], "nearest_atoms_of_the_slab": ["Ni 0.00 0.00 0.00", "Si 1.71 1.44 -0.22", "Ni -2.51 -0.72 -0.21", "Si -0.84 4.22 -0.10", "Si -3.39 1.47 -0.12", "Si -1.45 0.89 -1.54", "Ni 2.55 5.63 -0.13", "Ni 2.60 -0.69 -0.23", "Si -0.73 -2.23 -0.15", "Ni 0.11 2.57 -1.50", "Si 4.25 4.21 -0.10", "Ni -2.55 5.64 -0.12", "Ni 2.66 3.14 -1.51"]}}, "as_the_other_functionals_relaxed_it": {"rev-vdW-DF2": {"lattice_longer_by_percent": 0.9, "binding": "No atom of it is within bonding distance of the surface, and it has no ordinary hydrogen bond.", "distance_from_its_H_to_Ni_ang": 2.59, "clean_slab's_largest_move_from_r²SCAN+rVV10's_scaled_one_ang": 0.5}, "vdW-DF2": {"lattice_longer_by_percent": 4.0, "binding": "No atom of it is within bonding distance of the surface, and it has no ordinary hydrogen bond.", "distance_from_its_H_to_Ni_ang": 2.9, "clean_slab's_largest_move_from_r²SCAN+rVV10's_scaled_one_ang": 0.5}}, "orbital_levels_from_the_vacuum_eV": {"about": "An empty level within 1.2 eV of the vacuum is left out.", "r²SCAN+rVV10": {"free_adsorbate": {"highest_filled": -7.26}}}, "runs_below": "They are those on the slab with its adsorbate, and any that ran out of memory. The references' had like inputs, and are left out with their warnings. The first steps were stopped after six on purpose, which the DFT code can call a failure.", "run_times": ["relaxations with a learned potential, and not DFT (97 atoms): 39 s on one shared H100.", "search for poses with the learned potential PET-MAD-S 1.6.0 and D3 (97 atoms): 1,153 s on 16 vCPUs (AMD EPYC).", "r²SCAN+rVV10 first steps from several poses in the DFT code, 3 runs (97 atoms): 659 to 1,293 s each on 8 vCPUs (AMD EPYC, Intel Xeon).", "r²SCAN+rVV10 relaxation, 4 runs (97 atoms): 68 to 1,510 s each on 8 vCPUs (AMD EPYC, Intel Xeon).", "run in the DFT code that needed more memory, 2 runs: 360 to 495 s each on 8 vCPUs (AMD EPYC).", "r²SCAN+rVV10 single point, 2 runs (97 atoms): 329 to 638 s each on 16 vCPUs (AMD EPYC, Intel Xeon).", "r²SCAN+rVV10 single point, 3 runs (97 atoms): 311 to 553 s each on 8 vCPUs (AMD EPYC, Intel Xeon).", "rev-vdW-DF2 relaxation (97 atoms): 424 s on 8 vCPUs (AMD EPYC).", "rev-vdW-DF2 single point (97 atoms): 201 s on 8 vCPUs (Intel Xeon).", "vdW-DF2 relaxation (97 atoms): 454 s on 8 vCPUs (AMD EPYC).", "vdW-DF2 single point (97 atoms): 195 s on 8 vCPUs (Intel Xeon)."]}